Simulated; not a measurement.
{"formula": "CuSe3O9", "space_group": "Cc", "property": "relaxed structure and formation energy", "method": {"name": "r²SCAN+U (U = 3 eV on Cu)", "program": "dft", "known_error": "On oxides, oxysalts and halides of mono- and divalent Cu in our tests, each left out of the fit of its elements' energies, it missed measured formation enthalpies by 0.02 eV per atom on average. Its competing phases and elements may have used any of our builds. Put on one zero, their energies agreed within 0.13 meV per atom in nine of ten, but about one magnetic run in fifty ended in another state."}, "notes": ["The hull is built from a list of measured and predicted phases of these elements, in the same method. Most of those were relaxed by a learned potential and then loosely by DFT, which in a few left the potential's cell as it was.", "The energies of the metals with a U, and of O₂, F₂ and Cl₂, each have a shift that is fitted to measured formation enthalpies.", "A label such as Se1 counts that element's sites, in the structure's order.", "The formation energy is relative to Cu's fitted energy, trigonal Se and O₂'s fitted energy.", "Our list of phases has no other structure of this formula, so none was compared.", "In our tests on ten oxides and oxychlorides of divalent Cu, the gap in r²SCAN with a U missed measured ones by 0.4 eV on average, and was from 1.0 too narrow to 0.4 too wide.", "r²SCAN+U can choose the wrong magnetic order, or give one to a crystal that really has none."], "caution": "Some of these results are doubtful; see the notes after them.", "values": {"formation_energy_eV_per_atom": -0.675, "energy_above_hull_meV_per_atom": 65, "band_gap_eV": 2.31, "gap_is_direct": false, "least_direct_gap_eV": 2.38, "density_g_per_cm3": 3.66, "volume_Å3_per_atom": 15.52, "magnetic_order": "ferromagnetic", "kind_of_order_is_decided_in_this_method": false, "net_moment_μB_per_formula_unit": 1.0, "dimensions_of_bonding": 3, "is_polar": true, "nearest_neighbours_Å": {"Se–O": 1.6, "Cu–O": 1.92}, "neighbours": {"Cu": "5 O at 1.92 to 2.18 Å [CuO₅ square pyramid]", "Se1": "2 O at 1.61 and 1.66 Å (105° apart)", "Se2": "4 O (3 at 1.63 and 1 at 1.75 Å) [SeO₄ tetrahedron, angles 100 to 115°]", "Se3": "4 O (3 at 1.60 to 1.64 and 1 at 1.85 Å)", "O1, O4, O7 and O9": "1 Se at 1.63 to 1.66 Å and 1 Cu at 1.92 to 2.00 Å (Se–O–Cu 124 to 137°)", "O2": "1 Se at 1.61 Å and 1 Cu at 2.18 Å (Se–O–Cu 137°)", "O3, O5 and O8": "1 Se at 1.60 to 1.63 Å", "O6": "2 Se at 1.75 and 1.85 Å (127° apart)"}, "lowest_mixture_of_other_formulas": [{"formula": "SeO2", "space_group": "P4_2/mbc", "share_of_atoms": 0.462, "formation_energy_eV_per_atom": -0.803, "structure_is_from": "the Materials Project"}, {"formula": "CuSeO4", "space_group": "Pnma", "share_of_atoms": 0.462, "formation_energy_eV_per_atom": -0.8, "structure_is_from": "the Materials Project"}, {"formula": "O2", "share_of_atoms": 0.077}], "energy_above_that_mixture_meV_per_atom": 65}, "structure": {"cell": {"a": 12.589, "b": 7.963, "c": 9.8, "beta": 124.78}, "sites": [["Cu", "4a", 0, 0.1664, 0], ["Se", "4a", 0.1396, 0.1432, 0.8145], ["Se", "4a", 0.2068, 0.4856, 0.2034], ["Se", "4a", 0.3477, 0.209, 0.6488], ["O", "4a", 0.0064, 0.1293, 0.8112], ["O", "4a", 0.1011, 0.0592, 0.6422], ["O", "4a", 0.0952, 0.4153, 0.7078], ["O", "4a", 0.1568, 0.3122, 0.0953], ["O", "4a", 0.264, 0.1052, 0.4768], ["O", "4a", 0.2421, 0.3965, 0.5834], ["O", "4a", 0.3374, 0.4664, 0.3901], ["O", "4a", 0.3723, 0.1444, 0.8189], ["O", "4a", 0.4823, 0.2783, 0.6781]], "relaxed_in": "r²SCAN+U (U = 3 eV on Cu)", "before_relaxation": {"source": "a calculated one from the Alexandria database", "space_group": "Cc", "cell": {"a": 12.907, "b": 8.078, "c": 10.114, "beta": 124.2}, "sites": [["Cu", "4a", 0, 0.1779, 0], ["Se", "4a", 0.1407, 0.1417, 0.8191], ["Se", "4a", 0.2146, 0.4776, 0.2103], ["Se", "4a", 0.344, 0.2109, 0.6461], ["O", "4a", 0.0091, 0.1384, 0.8192], ["O", "4a", 0.0964, 0.0568, 0.6483], ["O", "4a", 0.1074, 0.4166, 0.7167], ["O", "4a", 0.1614, 0.303, 0.1032], ["O", "4a", 0.2531, 0.1094, 0.4779], ["O", "4a", 0.2533, 0.4123, 0.5904], ["O", "4a", 0.3423, 0.453, 0.3943], ["O", "4a", 0.3674, 0.1499, 0.8143], ["O", "4a", 0.48, 0.2647, 0.6715]]}}, "notes_on_the_results": {"notes": ["DFT reaches this structure both by itself and after a learned potential has taken the relaxation's first steps. No distortion of lower symmetry was looked for, except any that an order of spins or orbitals brings, so the crystal may be unstable against one.", "The lowest orders that were compared lie within 1 meV per magnetic atom of each other, so in this method the crystal would order only below about 10 K, if at all, unless other pairs of spins couple more strongly.", "Through its 5 O, Cu shares corners with 5 Se. Through its 2 O, Se1 shares corners with 2 Cu. Through its 4 O, Se2 shares corners with 2 Cu and 1 Se (Se–O–Se 127°). Through its 4 O, Se3 shares corners with 1 Cu and 1 Se (Se–O–Se 127°).", "The magnetic order is undecided, since the lowest states are too close to rank with confidence.", "The gap depends on the order: in r²SCAN+U and on the same k-points, another state, with opposed spins and no net moment, has a gap that is 0.07 eV wider.", "Occupations of the d shells' natural orbitals, out of 1 for each spin, with U = 3 eV on Cu: Cu, majority 1.00, 0.99 × 3, 0.98 and minority 1.00, 0.99 × 2, 0.98, 0.28.", "The electrons with a U may settle in several states, and this is the lowest that a search found in this cell.", "The band gap is indirect, from a point near k = (0.03, 0.43, 0) to the zone-boundary point k = (1, 0, 0). Both edges of the gap belong to the minority spin. The least direct gap within one spin lies at the zone-boundary point k = (1, 0, 0). Here k is in the reciprocal axes of the conventional cell."]}, "run_times": {"relaxation_and_ground_state": ["The learned potential PET-MAD, first guess at the structure, which DFT may not use (26 atoms): 31 s on 4 vCPUs (AMD EPYC).", "r²SCAN+U single point, 18 runs (spin-polarised): from 13 s (26 atoms, 3×3×3 k-mesh, light settings) to 63 s (52 atoms, 54 k-points) on 16 vCPUs (AMD EPYC), summing to 7.9 min.", "r²SCAN+U single point, 3 runs (26 atoms, light settings): from 19 s (3×3×3 k-mesh) to 25 s (16 k-points, spin-polarised) on 4 vCPUs (AMD EPYC), summing to 69 s.", "r²SCAN+U search for the lowest filling of the orbitals, 3 runs (26 atoms, 9 k-points, spin-polarised, light settings): 35 to 41 s each on 4 vCPUs (AMD EPYC), summing to 1.9 min.", "r²SCAN+U relaxation, 2 runs (26 atoms, spin-polarised): 39 s (16 k-points, 11 steps) and 42 s (3×3×3 k-mesh, 10 steps) on 16 vCPUs (AMD EPYC).", "r²SCAN+U single point with band energies, 3 runs (26 atoms, 108 k-points, spin-polarised): from 60 s (bands at 20 k-points) to 1.8 min (bands at 49 k-points) on 16 vCPUs (AMD EPYC), summing to 3.8 min.", "Together these used 3.7 vCPU-hours."]}}